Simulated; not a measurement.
{"formula": "CaIrZnSi2", "space_group": "I-4m2", "property": "Bader charges", "method": {"name": "r²SCAN, with Bader's analysis of the density", "program": "our DFT code", "known_error": "In our tests on over 100 crystals, our DFT code's and VASP's mean charges of an element differed by 0.01 e in the median, and by about 0.3 e at most, in perchlorates, where our DFT code's match a calculation with all the electrons."}, "notes": ["A Bader charge is not an oxidation state: in a salt it's usually smaller, and in an alloy it also counts how the atoms share the space.", "Our own script averages the atoms' charges, and gives any maximum of the density on a bond between two like atoms of a non-metal or metalloid to those atoms.", "Electrons between the atoms, as in an electride, count as an atom's unless the density has a maximum there.", "The values leave out spin–orbit coupling."], "values": {"mean_charges_e": {"Ca": 1.39, "Ir": -1.61, "Zn": 0.2, "Si": 0.01}, "mean_basin_volumes_Å3": {"Ca": 12.8, "Ir": 24.4, "Zn": 13.4, "Si": 16.8}}, "structure": {"cell": {"a": 4.06, "c": 10.222}, "sites": [["Ca", "2a", 0, 0, 0], ["Ir", "2c", 0, 0.5, 0.25], ["Zn", "2d", 0, 0.5, 0.75], ["Si", "4e", 0, 0, 0.3824]], "relaxed_in": "r²SCAN", "starting_structure": "a calculated one from the Open Quantum Materials Database"}, "ground_state": {"method": "r²SCAN", "program": "our DFT code", "energy_above_hull_meV_per_atom": 90, "magnetic_order": "none"}, "run_times": {"this_property": ["Our DFT code, r²SCAN single point with Bader charges (5 atoms, 1,125 k-points): 27 s on 4 vCPUs (Intel Xeon)."]}}